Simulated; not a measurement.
{"formula": "Sb2S3", "space_group": "Pnma", "property": "sound speeds, the Debye temperature, and rough estimates of the thermal conductivity", "method": {"name": "Christoffel's equation for sound, starting from the crystal as relaxed in vdW-DF3-opt2", "program": "VASP 6.6.1", "run_in": "vdW-DF3-opt2", "by_quantity": ["Debye temperature, longitudinal speed of sound, transverse speed of sound: vdW-DF3-opt2, from the elastic constants"], "in_general": "The elastic constants, from strained cells in the ground state's own method, give the speeds and the Debye temperature. Cahill's model gives the conductivity of a glass, and Slack's formula a rough one for the crystal, with no scattering calculated and the anharmonicity guessed from Poisson's ratio. In our test on 51 measured crystals, with r²SCAN's elastic constants, Slack's was typically off by a factor of 2.6, either way. The ground state's own program gives the stresses. Our own scripts fit the elastic constants to them, and apply the published formulas."}, "notes": ["Its strongest bonds join up in one direction at most, so the forces between its chains, molecules, ions or lone atoms set most of its speeds. Vibrations, which are left out, would soften those forces."], "values": {"longitudinal_sound_speed_of_a_polycrystal_in_km/s": 3.45, "shear_sound_speed_of_a_polycrystal_in_km/s": 1.94, "Debye_mean_of_the_sound_speeds_in_km/s": 2.1, "highest_sound_speed_in_any_direction_in_km/s": 4.47, "lowest_sound_speed_in_any_direction_in_km/s": 1.35, "acoustic_impedance_of_a_polycrystal_in_MRayl": 16.1, "Debye_temperature_from_the_elastic_constants_in_K": 216, "least_lattice_thermal_conductivity_at_300_K_by_Cahill's_model_in_W/(m_K)": 0.47, "lattice_thermal_conductivity_at_300_K_by_Slack's_formula_in_W/(m_K)": 1.1}, "structure": {"cell": {"a": 11.319, "b": 3.868, "c": 11.061}, "sites": [["Sb", "4c", 0.0231, 0.25, 0.1732], ["Sb", "4c", 0.3477, 0.25, 0.9649], ["S", "4c", 0.0502, 0.25, 0.626], ["S", "4c", 0.2096, 0.25, 0.3067], ["S", "4c", 0.3753, 0.25, 0.559]], "relaxed_in": "vdW-DF3-opt2", "starting_structure": "a measured one from the Crystallography Open Database"}, "notes_on_the_results": {"notes": ["Sound, from the elastic constants by VASP's vdW-DF3-opt2: in a polycrystal 3.45 km/s lengthwise and 1.94 in shear, from a bulk modulus of 32.1 GPa, a shear modulus of 17.6 GPa and a density of 4.66 g/cm³. Its acoustic impedance is 16.1 MRayl.", "The three waves' speeds in km/s are 2.87, 1.86 and 1.35 along a; 4.47, 2.61 and 1.35 along b; 3.47, 2.61 and 1.86 along c. Over all directions they range from 1.35 to 4.47.", "Debye temperature: 216 K, from a mean speed of 2.10 km/s, which is over the single crystal's directions and weights the slowest waves most.", "Cahill's model gives 0.47 W/(m K) at 300 K for the conductivity that its lattice would have as a glass, which is roughly the least that it could have.", "Slack's formula gives 1.1 W/(m K) at 300 K, for 20 atoms in the primitive cell and a Grüneisen parameter of 1.59, which is only guessed from Poisson's ratio, 0.27. No scattering of phonons was calculated."]}, "run_times": {"this_calculation": ["The learned potential PET-OMat, finite-difference Hessian to precondition DFT's relaxation, 7 runs (20 atoms): 10 to 13 s each on 4 vCPUs, summing to 80 s.", "VASP, vdW-DF3-opt2 relaxation in a fixed cell for the elastic constants, 7 runs (20 atoms, 40 k-points): from 3.3 min (2 steps) to 9.3 min (5 steps) on 32 vCPUs, summing to 45 min.", "Together these used 24 vCPU-hours."]}}